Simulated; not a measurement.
{"material": "amorphous B₃₉H₃₃C₂₈ at 1.824 g/cm³", "family": "covalent amorphous films", "design": {"base": "B", "second": "C", "second_percent": 28, "third": "H", "third_percent": 33, "fourth": null, "fourth_percent": 0, "packing": 80}, "nominal_atomic_percent": {"B": 39.0, "C": 28.0, "H": 33.0}, "method": "One cell of this glass, which learned potentials quenched from the melt and DFT then relaxed. One cell's values scatter about the glass's. Springs hindered gas molecules from forming while it was hot, and where there is Si they also hinder any O from bonding to C or H. The density is an input. So fast a quench leaves far more dangling bonds than a real film has, and the composition may really crystallise or unmix. VASP then calculated the cells in r²SCAN+rVV10 at one k-point, without spin. A cell counts as relaxed if no force is over 0.15 eV/Å. A learned potential proposes how the ions follow a strain or a field, and directions in which it slides are pinned. That can leave one cell's modulus a fifth too high. The moduli are Voigt's averages, an upper bound. Neighbours are counted within 0.4 Å of the sum of their covalent radii but not across four-membered rings, and their means are over the atoms other than hydrogen. The mean bond length averages each kind of bond's median, and leaves out bonds to hydrogen. The formation energy is from the elements' crystals and molecules, whose runs had their own cutoff and k-meshes, with no correction. The electrons' responses are plain r²SCAN's. The spectrum is of independent electrons on a finer mesh, with the empty bands raised by HSE06's shift. The index is at 633 nm, from ε∞ in a finite field, with that spectrum's dispersion. A defect's absorption can pull a cell's index below √ε∞.", "check_against_measurements": {"summary": "Against measurements on deposited films, at their measured densities, this method's mean error, and its root-mean-square error in a change, were: Young's modulus 15% high and 31% (9 cases, and 4 with no value); index 31% high and 76% (10 cases, and 7 with no value); dielectric constant κ 4% low and 23% (13 cases, and 1 with no value). Over amorphous materials of all sorts, they were 1% high and 2% for 50 bond lengths, and 1% high and 13% for 53 coordination numbers. The index did no better than predicting no change. No formation energy or thermal conductivity was compared.", "properties": {"Young's modulus": {"bar": "missed, with an error in a change of 31%, against a bar of 22% and 143% for predicting no change", "least_change_taken_as_resolved": "37%"}, "dielectric constant κ": {"bar": "missed, with an error in a change of 23%, against a bar of 15% and 40% for predicting no change", "least_change_taken_as_resolved": "27%"}, "mean bond length": {"bar": "missed, with an error in a change of 2.7% among films, against a bar of 2% and 22% for predicting no change", "least_change_taken_as_resolved": "4%"}, "mean coordination number": {"bar": "missed, with an error in a change of 13% (15% among films), against a bar of 10% and 69% for predicting no change", "least_change_taken_as_resolved": "17%"}}, "failed": {"refractive index": "an error in a change of 76%, against a bar of 3.5% and 18% for predicting no change"}}, "atoms_in_the_cell": {"B": 51, "C": 36, "H": 43}, "density_g_per_cm3": 1.824, "youngs_modulus_gpa": 153.626, "mean_coordination": 4.368, "mean_bond_length_angstrom": 1.658, "formation_energy_ev_per_atom": 0.128, "pressure_gpa": 4.747, "bulk_modulus_gpa": 107.475, "shear_modulus_gpa": 60.878, "failures": [], "structure_from_the_learned_potential": {"cubic_cell_side_angstrom": 9.778, "positions_angstrom": {"B": [[7.419, 6.195, 8.482], [0.668, 4.022, 3.909], [2.317, 9.437, 6.377], [7.731, 4.843, 4.486], [1.386, 2.492, 6.126], [8.218, 4.825, 6.239], [5.066, 4.335, 5.306], [9.456, 9.21, 0.726], [8.797, 1.881, 7.882], [6.093, 5.488, 4.438], [3.551, 3.866, 4.59], [5.103, 4.489, 0.487], [4.271, 1.159, 5.946], [5.56, 5.893, 6.101], [4.937, 8.44, 6.718], [2.649, 4.903, 7.362], [2.574, 3.919, 5.976], [3.0, 6.565, 6.892], [6.1, 3.053, 5.997], [2.64, 3.939, 8.77], [3.041, 2.264, 5.439], [2.14, 7.147, 5.425], [1.76, 1.355, 4.76], [5.853, 2.402, 1.966], [7.712, 1.547, 3.927], [0.269, 2.73, 4.772], [3.537, 8.011, 5.738], [6.659, 2.698, 9.37], [9.446, 1.674, 6.202], [0.728, 0.478, 8.299], [2.05, 4.845, 4.425], [7.227, 3.712, 7.157], [6.422, 3.687, 4.355], [7.517, 7.674, 0.718], [8.932, 6.164, 5.206], [2.904, 3.666, 1.64], [5.969, 1.105, 4.382], [1.004, 5.384, 3.031], [0.884, 4.233, 5.656], [0.143, 6.727, 3.77], [7.272, 6.165, 5.574], [0.293, 6.011, 7.643], [6.853, 0.495, 6.513], [1.909, 6.285, 8.169], [7.715, 3.394, 5.48], [9.478, 9.444, 6.646], [1.572, 7.602, 7.097], [1.489, 9.438, 2.516], [0.747, 2.163, 7.787], [5.606, 4.396, 7.021], [9.214, 5.146, 3.722]], "C": [[6.512, 6.795, 9.626], [7.879, 3.037, 8.452], [4.768, 1.369, 1.478], [3.784, 0.804, 2.295], [7.951, 9.198, 0.499], [1.788, 6.47, 4.037], [1.138, 9.149, 7.351], [6.431, 8.809, 6.8], [2.907, 9.305, 0.483], [4.742, 1.02, 0.125], [4.463, 6.954, 1.182], [3.534, 4.219, 0.283], [5.566, 5.993, 0.802], [3.845, 0.07, 9.44], [7.403, 0.071, 4.029], [9.696, 5.231, 6.393], [4.512, 6.979, 6.584], [5.643, 1.613, 8.909], [1.343, 3.108, 8.819], [0.655, 3.202, 0.376], [8.128, 7.027, 2.01], [6.048, 9.429, 3.68], [2.819, 9.695, 1.821], [8.921, 6.632, 8.525], [8.386, 0.687, 7.02], [6.409, 2.37, 3.432], [5.784, 1.508, 5.96], [0.471, 8.439, 1.797], [3.837, 9.483, 6.372], [6.298, 3.471, 0.881], [6.939, 5.446, 7.126], [9.261, 7.749, 2.745], [8.634, 2.261, 4.978], [0.925, 0.592, 3.63], [3.704, 3.974, 2.967], [1.593, 2.845, 1.504]], "H": [[0.949, 7.443, 5.947], [0.164, 0.041, 4.179], [1.901, 0.104, 5.286], [0.278, 4.225, 0.523], [5.696, 8.529, 4.172], [9.288, 6.88, 9.524], [7.014, 8.112, 6.183], [7.617, 9.676, 9.367], [6.08, 0.799, 8.336], [3.156, 5.253, 0.422], [5.659, 6.168, 3.572], [7.9, 9.267, 4.791], [4.911, 4.357, 7.981], [0.401, 0.132, 9.594], [2.224, 8.59, 0.058], [6.14, 5.801, 1.705], [6.789, 8.543, 7.795], [3.778, 6.562, 1.933], [5.779, 9.433, 2.634], [2.488, 6.932, 3.341], [1.044, 2.842, 2.447], [9.235, 8.642, 5.798], [1.913, 1.82, 1.325], [0.327, 1.267, 3.004], [7.296, 6.941, 2.715], [8.795, 7.623, 8.037], [8.498, 3.812, 8.897], [9.553, 2.555, 0.405], [7.124, 4.075, 1.251], [2.037, 6.558, 9.319], [4.875, 7.88, 1.583], [8.395, 5.981, 1.793], [5.005, 2.1, 8.16], [4.522, 3.238, 2.881], [8.768, 8.546, 3.3], [1.335, 5.455, 1.883], [1.06, 7.679, 1.265], [5.833, 7.444, 9.058], [4.229, 4.918, 2.822], [3.888, 7.223, 0.302], [7.486, 9.718, 1.357], [3.735, 1.125, 3.327], [3.871, 9.574, 8.401]]}}, "structure_relaxed_by_dft": {"cubic_cell_side_angstrom": 9.778, "positions_angstrom": {"B": [[7.478, 6.191, 8.461], [0.791, 3.931, 3.956], [2.293, 8.963, 5.784], [7.789, 4.821, 4.471], [1.453, 2.511, 6.19], [8.284, 4.794, 6.232], [5.153, 4.333, 5.299], [9.468, 9.226, 0.752], [8.891, 1.914, 7.941], [6.156, 5.472, 4.42], [3.667, 3.85, 4.799], [5.154, 4.501, 0.547], [4.265, 1.188, 5.844], [5.563, 5.87, 6.037], [4.842, 8.451, 6.64], [2.637, 4.865, 7.519], [2.568, 3.888, 6.096], [3.049, 6.487, 7.036], [6.139, 3.027, 5.975], [2.684, 3.922, 8.886], [3.014, 2.277, 5.452], [2.441, 7.102, 5.466], [1.67, 1.855, 4.446], [5.813, 2.429, 1.903], [7.635, 1.59, 3.72], [0.277, 2.737, 4.882], [3.766, 8.124, 5.417], [6.655, 2.708, 9.328], [8.491, 1.334, 5.913], [1.345, 0.699, 7.644], [2.273, 4.759, 4.249], [7.268, 3.688, 7.133], [6.452, 3.679, 4.316], [7.516, 7.67, 0.818], [8.968, 6.2, 5.23], [2.868, 3.712, 1.68], [5.985, 1.104, 4.324], [1.01, 5.418, 3.126], [0.881, 4.181, 5.73], [0.182, 6.711, 3.884], [7.313, 6.15, 5.573], [0.366, 6.17, 7.559], [6.731, 0.472, 6.662], [1.995, 6.277, 8.287], [7.74, 3.378, 5.455], [9.444, 9.262, 6.8], [1.624, 7.542, 7.065], [1.473, 9.478, 2.484], [0.818, 2.162, 7.927], [5.656, 4.384, 7.008], [9.271, 5.107, 3.743]], "C": [[6.592, 6.749, 9.663], [7.91, 3.032, 8.446], [4.729, 1.42, 1.392], [3.742, 0.863, 2.209], [7.916, 9.168, 0.636], [1.941, 6.431, 4.11], [1.235, 9.133, 7.12], [6.309, 8.784, 6.953], [2.86, 9.343, 0.402], [4.699, 1.056, 0.041], [4.535, 6.973, 1.226], [3.596, 4.219, 0.377], [5.622, 5.979, 0.853], [3.791, 0.119, 9.341], [7.345, 0.123, 3.899], [9.764, 5.226, 6.378], [4.392, 6.919, 6.362], [5.625, 1.657, 8.846], [1.392, 3.122, 8.939], [0.617, 3.433, 0.388], [8.145, 7.016, 2.101], [5.984, 9.45, 3.59], [2.787, 9.741, 1.742], [8.98, 6.673, 8.515], [8.383, 0.615, 7.143], [6.321, 2.418, 3.35], [5.78, 1.488, 5.943], [0.476, 8.432, 1.866], [3.835, 9.471, 6.0], [6.338, 3.483, 0.845], [6.978, 5.432, 7.118], [9.305, 7.734, 2.831], [8.617, 2.214, 4.812], [0.937, 0.732, 3.541], [3.486, 4.159, 3.098], [1.539, 2.934, 1.505]], "H": [[0.603, 7.116, 6.516], [0.242, 0.205, 4.205], [1.794, 9.226, 4.771], [0.42, 4.507, 0.502], [5.681, 8.534, 4.096], [9.321, 6.638, 9.561], [6.931, 8.117, 6.321], [7.488, 9.745, 9.595], [6.133, 0.825, 8.344], [3.243, 5.276, 0.42], [5.707, 6.136, 3.545], [7.904, 9.305, 4.619], [4.924, 4.347, 7.939], [0.305, 0.115, 9.747], [2.153, 8.635, 9.774], [6.212, 5.794, 1.753], [6.62, 8.513, 7.961], [3.862, 6.617, 2.011], [5.689, 9.44, 2.55], [2.495, 6.957, 3.327], [0.914, 2.891, 2.405], [9.026, 8.372, 6.123], [1.787, 1.897, 1.268], [0.204, 1.251, 2.891], [7.319, 6.925, 2.815], [8.85, 7.768, 8.366], [8.488, 3.842, 8.901], [9.449, 2.898, 0.453], [7.196, 4.067, 1.204], [2.057, 6.51, 9.452], [4.965, 7.916, 1.576], [8.407, 5.963, 1.866], [5.019, 2.101, 8.05], [4.043, 3.2, 3.279], [8.833, 8.542, 3.379], [1.299, 5.481, 1.974], [1.078, 7.699, 1.295], [5.886, 7.363, 9.077], [4.247, 4.921, 2.939], [3.925, 7.214, 0.356], [7.616, 9.618, 1.604], [3.691, 1.154, 3.252], [3.809, 9.633, 8.29]]}}, "run_times": ["melt and quenches on learned NEPs in LAMMPS, and an anneal on PET-MAD-S 1.6, 6 runs (130 to 131 atoms): 8,494 to 15,419 s each on 4 vCPUs (AMD EPYC).", "r²SCAN+rVV10 relaxation in VASP, 6 runs (130 to 131 atoms): 406 to 1,091 s each on 16 vCPUs (AMD EPYC, Intel Xeon).", "r²SCAN response to a field in VASP, 4 runs (130 to 131 atoms): 639 to 1,154 s each on 16 vCPUs (AMD EPYC, Intel Xeon).", "r²SCAN+rVV10 force constants in VASP, 3 runs (130 to 131 atoms): 525 to 842 s each on 16 vCPUs (AMD EPYC, Intel Xeon).", "r²SCAN+rVV10 elastic constants in VASP, 6 runs (130 to 131 atoms): 574 to 1,433 s each on 16 vCPUs (AMD EPYC, Intel Xeon).", "HSE06 levels in VASP, 4 runs (130 to 131 atoms): 77 to 121 s each on 16 vCPUs (AMD EPYC, Intel Xeon).", "r²SCAN optical spectrum in VASP, 4 runs (130 to 131 atoms): 196 to 479 s each on 16 vCPUs (AMD EPYC).", "r²SCAN+rVV10 force constants in VASP, with no result: 293 s on 16 vCPUs (Intel Xeon)."]}